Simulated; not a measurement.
{"formula": "SrMnC", "space_group": "P4/nmm", "property": "optical response and colour of a metal", "method": {"name": "r²SCAN+rVV10", "program": "dft", "known_error": "In our tests on 21 metals, its reflectance near 633 nm missed the measured one by 4 percentage points in the median, but by 19 to 28 in copper, TiN and AuAl₂, and in an earlier test by 38 in VN."}, "notes": ["The spectrum is that of independent particles, without local fields or spin–orbit coupling. The free electrons' damping isn't calculated, but taken as 0.1 eV. The transitions between bands are smeared by 0.1 eV, and their lifetimes, which would smooth peaks and dips, are left out.", "A reflectance is a flat surface's at normal incidence, and the colour is that of its mirror reflection in daylight. They and ε are means over polarisations. The film is free-standing and has that mean ε, and the sunlight is AM1.5G. The sphere is far smaller than the wavelength, and a value for a range is a mean over photon energy. The dip is the lowest clear local minimum from 390 to 750 nm, and its place is only rough.", "These are the figures of the magnetic order that is given, and can change much with that order. The plasma energy and colour can be far off if the moments are false. Local fields would change ε most for light polarised perpendicular to its layers.", "The lowest plasmon is taken as the first energy at which ε₁ rises through zero with an ε₂ under 2, or under 5 if that zero is sharp. The strongest peak of energy loss can lie far higher. Over 8 eV ε₁ often grazes zero, so the plasmon can be many eV wide, and another zero could have counted. Its energy hasn't been tested against measurement.", "The remaining notes are on the crystal's structure and ground state.", "r²SCAN+rVV10 can give a metal moments that are too large, or that the real one lacks, and can choose the wrong order."], "values": {"unscreened_plasma_energy_of_free_electrons_eV": 2.23, "least_unscreened_plasma_energy_over_polarisations_eV": 0.58, "polarisation_of_plasmon_and_onset": "across c", "lowest_plasmon_eV": 11.07, "interband_onset_eV": null, "reflectance_percent": {"450 nm": 26, "550 nm": 39, "633 nm": 47, "650 nm": 48}, "permittivity_at_633_nm": {"ε1": -2.1, "ε2": 10}, "dip_in_reflectance": {"wavelength_nm": 400, "reflectance_percent": 23}, "interband_ε2": {"0.5 eV": 45, "0.75 eV": 22, "1 eV": 21, "1.25 eV": 18, "1.5 eV": 16, "2 eV": 9.8, "3 eV": 5.4, "5 eV": 5.1}, "plasmonic_quality_−ε1/ε2_at_633_nm": 0.2, "colour_CIELAB": {"L*": 69, "a*": 5, "b*": 18, "C*": 18}, "sunlight_absorbed_by_an_opaque_piece_percent": 55, "daylight_through_a_10_nm_film_percent": 50, "width_of_hyperbolic_range_eV": 0.0, "absorption_of_a_small_sphere_in_water_um2_per_um3": {"400 to 700 nm": 26, "700 to 1350 nm": 8.3}, "mean_interband_ε2_from_800_to_2500_nm": 23}, "structure": {"origin_choice": 2, "cell": {"a": 3.482, "c": 9.015}, "sites": [["Sr", "2c", 0.25, 0.25, 0.2975], ["Mn", "2a", 0.75, 0.25, 0], ["C", "2c", 0.25, 0.25, 0.8884]], "relaxed_in": "r²SCAN+rVV10", "starting_structure": "a calculated one from the Alexandria database"}, "ground_state": {"method": "r²SCAN+rVV10", "program": "dft", "energy_above_hull_meV_per_atom": 47, "magnetic_order": "antiferromagnetic"}, "notes_on_the_results": {"notes": ["The free electrons' plasma energy is 2.23 eV (2.7 across c and 0.6 along c). The plasmon is given for light polarised across c, where the crystal conducts best. That polarisation's ε₁ first rises through zero at 0.40 eV, but with an ε₂ of 60 that is too damped to count as a plasmon. The lowest zero that is sharp, or has little loss, is the plasmon at 11.07 eV.", "Up to 8 eV, the mean ε₂ of the transitions between bands has local peaks of 46 at 0.5 eV, 7.5 at 3.6 eV and 6.5 at 4.5 eV. For light polarised across c, the ε₂ of the transitions between bands is already over 1 at 0.3 eV, the lowest energy that is looked at, so no onset is given. A clear window, in which it stays under 1 just above the plasmon, is looked for only where the plasmon lies under 5 eV.", "At 633 nm, depending on the polarisation, it reflects 48% across c and 46% along c, a contrast of 3 points by the unrounded values.", "Between 0.5 and 5 eV, a small sphere of it in water absorbs with its most prominent peak at 2.36 eV, where its cross-section for each volume is 32 μm² per μm³ and ε is 0.15 + 4.4i for the polarisation that absorbs most. By 5 eV that cross-section has risen further, to 56. The sphere's plasmon needs ε₁ near −3.5 and a small ε₂.", "From 4.59 eV to 6.42 eV, ε₁ is negative for one polarisation and positive for another, and that is the widest of several such stretches. But to count as hyperbolic it has to be larger in size than ε₂ in both, and no such range is 0.05 eV wide. Within that stretch it comes nearest at 6.20 eV, where ε is −0.87 + 4.1i across c and 3.2 + 7.1i along c."]}, "run_times": {"this_property": ["r²SCAN+rVV10 single point with independent-particle optics (12 atoms, 392 k-points, 164 bands, k·p interpolation between the k-points, spin-polarised): 96 s on 16 vCPUs (AMD EPYC)."]}}